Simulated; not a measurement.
{"material": "amorphous SiO₂/largely crystalline HfO₂ with an oxide layer of 75% Zr and 25% Hg", "family": "dipole layers between amorphous silica and largely crystalline hafnia", "design": {"dopant": "Zr", "codopant": "Hg", "share": 25}, "added_cations_1e14_per_cm2": {"Hg": 1.81, "Zr": 5.44}, "method": "Learned potentials made this structure. NEP89 quenched the two films, and PET-MAD relaxed them, and then, with every mass set to 25 u, melted the middle of the stack at 5000 K, held it at 3200 K for 4.5 ps, cooled it to 1400 K in 9 ps and then to 100 K, and relaxed it. r²SCAN at 500 eV (PAW, Γ point, dipole correction) then relaxed it for up to 12 steps, towards 0.12 eV/Å. Atoms tagged 0 stayed where the potentials put them, and those tagged 2 moved as one body. The undoped stacks' and crystalline oxides' values were calculated beforehand in the DFT code, with the same PAW files. A threshold shift is the vacuum step of a blank, which is the same stack with a layer of HfO₂, less this stack's.", "check_against_measurements": "This method missed its check: for six elements, differences between mean shifts were 0.32 V off, where 0.25 was allowed and predicting no change gives 0.44. That supports a large change's direction, and not its size. The other quantities are unchecked. No measured shift was compared for Hg. No measured shift was compared for Zr.", "limits": "There is no silicon channel, gate metal or fixed charge, and the layer was put at the interface by hand. The potentials have no explicit long-range electrostatics. PET-MAD's energies favour large dipoles more than r²SCAN's do, so it probably exaggerates differences between layers. The slab's free faces can set its gap. The melt's height is fixed by an assumed volume for each oxide, which the added thickness mostly repeats.", "note": "This is one small glass. Its step scatters from glass to glass by 0.6 to 1.2 V, depending on the layer, so only the mean of many is a prediction. A state's shares are as the DFT code divides it among the atoms, and another division would give other shares.", "zero_of_the_shifts": "The blank only adds HfO₂ to HfO₂, which should shift nothing, yet its vacuum step lies 0.26 ± 0.05 V from that of the stack with no layer, for an unknown cause. So the zero of these shifts is unsure by about that much, and those from the blank were mostly more negative than the measured ones.", "threshold_shift_of_all_cells_V": {"mean": -0.465, "standard_error": 0.078, "cells": 104, "mean_from_the_stack_with_no_layer": -0.166}, "r2SCAN": {"vacuum_step_hafnia_less_silica_eV": -0.74, "slab_gap_eV": 3.319, "highest_filled_state_shares": {"Si": 0.0, "O": 0.94, "Hf": 0.05, "Hg": 0.0, "Zr": 0.01}, "lowest_empty_state_shares": {"Si": 0.03, "O": 0.53, "Hf": 0.03, "Hg": 0.33, "Zr": 0.09}, "threshold_shift_V": -0.886, "largest_force_left_eV_per_angstrom": 0.11, "dopants": {"Hg": {"effective_coordination_number": 2.21, "oxygen_bond_angstrom": 2.033, "share_of_its_oxygens_on_Si": 0.2, "share_of_its_oxygens_on_Hf": 0.4}, "Zr": {"effective_coordination_number": 5.03, "oxygen_bond_angstrom": 2.057, "share_of_its_oxygens_on_Si": 0.42, "share_of_its_oxygens_on_Hf": 0.58}}, "Si_O_Si_bridges": 42, "oxygens_on_one_Si": 12, "O_O_bonds": 0}, "structure_from_the_learned_potentials": {"cell_angstrom": [10.5, 10.5, 29.0], "elements": "Si Si O O Si O O Si O Si Si Si O O O O Si Si O O O O Si O O O O O Si O Si O O O O O Si O Si O Si O O O O O O O O O Si O Si Si Si Si O Si O O O O O Si Si O O O O O O Si O O O O O O Hf O O O O O Hf O O Hf O Hf O O Hf O O O Hf Hf O Hf Hf O O Hf O O O O Hf Hf O Hf Hf Hf O O O O Hf O O O O O O O Hf O Hf Hf O O Hf O O O O Hf Hf Hf O Hf O O O Hg O O Hg O Zr O Zr O Zr O O O Zr O O O Zr Zr O O", "tags": "1001111011100101110100101010010110101001110001111110100011100001001110101122122121122222211111211212222112122221212111122211111121222121212111221111111111111111111111", "positions_angstrom": [[2.299, 2.185, 16.493], [10.06, 7.42, 6.23], [2.42, 7.739, 7.368], [3.728, 7.597, 9.432], [9.827, 2.104, 13.396], [0.554, 3.314, 9.45], [6.228, 6.252, 9.237], [6.4, 3.985, 6.776], [6.876, 8.978, 11.755], [3.337, 2.052, 11.322], [7.88, 9.877, 10.788], [7.18, 6.887, 5.923], [9.618, 8.591, 7.282], [5.098, 9.795, 10.114], [2.889, 2.609, 8.292], [0.841, 9.467, 9.885], [0.941, 3.648, 11.002], [7.369, 5.101, 9.357], [6.654, 5.325, 5.834], [0.53, 5.195, 11.223], [2.307, 5.9, 5.572], [6.117, 7.909, 5.193], [4.756, 6.398, 9.903], [0.992, 3.598, 6.766], [4.218, 4.856, 9.762], [8.722, 7.001, 5.364], [10.084, 7.537, 11.285], [6.251, 1.048, 8.34], [8.091, 9.01, 7.646], [5.975, 3.848, 13.555], [3.432, 8.661, 8.218], [2.312, 0.953, 10.575], [10.461, 0.712, 13.893], [0.709, 1.144, 8.214], [6.982, 4.035, 10.514], [4.889, 4.062, 7.346], [9.612, 5.997, 11.147], [2.571, 5.163, 8.047], [4.986, 8.916, 5.818], [1.262, 9.197, 12.513], [1.654, 0.223, 9.248], [0.286, 2.82, 12.258], [0.806, 8.001, 5.326], [0.138, 6.085, 6.99], [6.625, 2.439, 6.195], [5.712, 10.483, 15.28], [7.129, 0.814, 10.706], [5.268, 9.759, 17.995], [10.175, 5.509, 15.204], [8.805, 5.779, 9.75], [2.751, 8.727, 13.118], [2.778, 10.134, 8.211], [0.161, 9.035, 11.293], [1.266, 2.675, 8.101], [3.678, 4.028, 8.412], [6.469, 0.862, 6.715], [5.126, 7.12, 11.337], [5.282, 8.746, 11.4], [7.782, 9.767, 18.314], [7.447, 4.266, 7.975], [7.717, 10.283, 6.659], [4.834, 8.659, 7.424], [3.55, 8.438, 5.131], [5.743, 0.803, 9.855], [1.484, 5.181, 6.821], [7.299, 7.582, 7.409], [2.537, 3.455, 11.098], [7.999, 9.328, 9.252], [8.379, 2.093, 12.689], [5.354, 0.035, 5.79], [4.118, 9.262, 12.428], [2.321, 7.546, 5.753], [2.496, 7.879, 20.147], [5.409, 4.325, 16.314], [3.611, 4.365, 23.818], [6.056, 7.859, 23.865], [7.78, 2.441, 18.181], [6.376, 6.107, 22.053], [7.492, 0.859, 22.333], [10.318, 4.314, 20.005], [3.655, 6.104, 21.857], [4.714, 1.919, 10.421], [7.753, 7.762, 20.027], [8.909, 9.607, 21.856], [7.493, 4.358, 22.339], [8.863, 7.859, 23.814], [3.61, 0.86, 23.808], [2.244, 7.856, 22.335], [6.051, 0.855, 23.858], [4.233, 6.012, 16.444], [5.115, 4.341, 19.714], [8.692, 5.436, 12.361], [9.176, 9.542, 19.784], [7.674, 7.464, 16.887], [8.857, 0.861, 23.81], [2.695, 4.377, 20.215], [4.143, 9.799, 16.187], [10.157, 6.107, 23.442], [5.28, 2.436, 18.176], [2.244, 4.358, 22.339], [4.909, 9.605, 23.437], [6.374, 2.609, 22.051], [1.129, 9.608, 22.055], [9.302, 5.91, 19.737], [1.331, 0.814, 16.416], [6.055, 4.354, 23.869], [0.089, 9.593, 18.263], [8.903, 2.612, 21.857], [4.906, 6.106, 23.445], [2.241, 0.859, 22.338], [3.654, 2.615, 21.859], [1.29, 7.881, 18.46], [7.496, 7.857, 22.339], [3.863, 2.687, 19.724], [1.125, 6.106, 22.048], [2.61, 2.25, 18.099], [5.006, 7.92, 19.867], [5.584, 6.181, 18.106], [9.163, 2.684, 19.732], [8.861, 4.365, 23.815], [3.657, 9.605, 21.853], [1.124, 2.608, 22.048], [2.447, 0.799, 20.198], [3.658, 1.753, 15.73], [4.99, 0.82, 20.072], [2.912, 6.341, 17.957], [1.117, 0.81, 18.643], [10.209, 0.87, 20.064], [10.156, 9.606, 23.444], [3.955, 6.035, 19.743], [0.806, 7.855, 23.865], [0.8, 0.859, 23.866], [4.906, 2.608, 23.444], [4.578, 7.907, 16.0], [0.804, 4.355, 23.865], [7.73, 0.902, 20.284], [3.613, 7.858, 23.807], [3.881, 9.612, 19.752], [10.155, 2.608, 23.442], [6.535, 8.05, 18.426], [10.405, 2.424, 18.025], [6.508, 0.895, 18.706], [6.38, 9.606, 22.045], [8.903, 6.109, 21.856], [9.494, 2.907, 14.79], [7.491, 9.662, 15.067], [3.431, 5.018, 14.853], [1.512, 3.479, 16.014], [1.3, 6.114, 14.112], [2.655, 9.508, 14.593], [6.499, 4.141, 18.106], [9.34, 9.974, 11.487], [4.363, 3.326, 14.484], [9.327, 8.828, 15.041], [9.506, 7.04, 16.323], [10.317, 7.804, 19.994], [10.445, 6.394, 18.003], [2.7, 9.618, 18.039], [0.643, 9.843, 15.155], [3.695, 2.107, 12.893], [2.762, 7.134, 13.168], [7.757, 4.434, 20.051], [9.986, 3.75, 16.475], [7.492, 3.823, 12.374], [0.891, 8.084, 16.293], [8.513, 4.87, 17.403]]}, "structure_after_r2SCAN": {"cell_angstrom": [10.5, 10.5, 29.0], "elements": "Si Si O O Si O O Si O Si Si Si O O O O Si Si O O O O Si O O O O O Si O Si O O O O O Si O Si O Si O O O O O O O O O Si O Si Si Si Si O Si O O O O O Si Si O O O O O O Si O O O O O O Hf O O O O O Hf O O Hf O Hf O O Hf O O O Hf Hf O Hf Hf O O Hf O O O O Hf Hf O Hf Hf Hf O O O O Hf O O O O O O O Hf O Hf Hf O O Hf O O O O Hf Hf Hf O Hf O O O Hg O O Hg O Zr O Zr O Zr O O O Zr O O O Zr Zr O O", "tags": "1001111011100101110100101010010110101001110001111110100011100001001110101122122121122222211111211212222112122221212111122211111121222121212111221111111111111111111111", "positions_angstrom": [[2.279, 1.923, 16.212], [10.06, 7.42, 6.23], [2.42, 7.739, 7.368], [3.713, 7.592, 9.438], [9.8, 2.092, 13.314], [0.525, 3.316, 9.423], [6.174, 6.229, 9.144], [6.4, 3.985, 6.776], [6.88, 8.969, 11.715], [3.275, 1.998, 11.253], [7.862, 9.899, 10.764], [7.18, 6.887, 5.923], [9.618, 8.591, 7.282], [5.129, 9.749, 10.02], [2.889, 2.609, 8.292], [0.815, 9.416, 9.822], [0.921, 3.669, 10.964], [7.339, 5.116, 9.337], [6.654, 5.325, 5.834], [0.509, 5.225, 11.131], [2.307, 5.9, 5.572], [6.117, 7.909, 5.193], [4.738, 6.374, 9.881], [0.992, 3.598, 6.766], [4.198, 4.834, 9.774], [8.722, 7.001, 5.364], [10.015, 7.545, 11.251], [6.251, 1.048, 8.34], [8.091, 9.01, 7.646], [5.89, 3.73, 13.363], [3.432, 8.661, 8.218], [2.233, 0.917, 10.544], [10.454, 0.689, 13.705], [0.709, 1.144, 8.214], [6.954, 4.048, 10.482], [4.889, 4.062, 7.346], [9.575, 6.004, 11.101], [2.571, 5.163, 8.047], [4.986, 8.916, 5.818], [1.224, 9.149, 12.452], [1.618, 0.192, 9.215], [0.253, 2.89, 12.227], [0.806, 8.001, 5.326], [0.138, 6.085, 6.99], [6.625, 2.439, 6.195], [5.768, 10.361, 15.088], [7.083, 0.819, 10.702], [5.259, 9.51, 17.71], [10.168, 5.346, 14.883], [8.766, 5.815, 9.703], [2.758, 8.598, 12.929], [2.778, 10.134, 8.211], [0.111, 9.023, 11.225], [1.266, 2.675, 8.101], [3.678, 4.028, 8.412], [6.469, 0.862, 6.715], [5.192, 7.077, 11.291], [5.307, 8.706, 11.308], [7.772, 9.513, 17.971], [7.447, 4.266, 7.975], [7.717, 10.283, 6.659], [4.834, 8.659, 7.424], [3.55, 8.438, 5.131], [5.715, 0.783, 9.83], [1.484, 5.181, 6.821], [7.299, 7.582, 7.409], [2.51, 3.43, 11.059], [7.997, 9.343, 9.236], [8.372, 2.062, 12.572], [5.354, 0.035, 5.79], [4.092, 9.216, 12.262], [2.321, 7.546, 5.753], [2.461, 7.603, 19.802], [5.34, 4.08, 16.048], [3.57, 4.082, 23.471], [6.015, 7.576, 23.519], [7.74, 2.172, 17.862], [6.335, 5.825, 21.706], [7.452, 0.577, 21.986], [10.278, 4.049, 19.628], [3.614, 5.821, 21.51], [4.643, 1.873, 10.343], [7.726, 7.488, 19.663], [8.869, 9.324, 21.51], [7.452, 4.076, 21.992], [8.823, 7.577, 23.467], [3.569, 0.577, 23.462], [2.203, 7.574, 21.988], [6.01, 0.572, 23.511], [4.265, 5.856, 16.143], [5.086, 4.094, 19.427], [8.666, 5.446, 12.312], [9.151, 9.246, 19.439], [7.684, 7.235, 16.527], [8.816, 0.579, 23.463], [2.661, 4.12, 19.851], [4.164, 9.646, 15.931], [10.117, 5.824, 23.096], [5.243, 2.187, 17.88], [2.204, 4.076, 21.993], [4.868, 9.322, 23.09], [6.334, 2.327, 21.704], [1.089, 9.325, 21.708], [9.244, 5.611, 19.307], [1.308, 0.575, 16.126], [6.014, 4.072, 23.522], [0.075, 9.316, 17.953], [8.862, 2.33, 21.51], [4.866, 5.823, 23.098], [2.2, 0.576, 21.991], [3.613, 2.332, 21.512], [1.284, 7.6, 18.105], [7.455, 7.574, 21.992], [3.832, 2.429, 19.407], [1.084, 5.824, 21.701], [2.564, 1.993, 17.814], [4.985, 7.658, 19.526], [5.593, 5.928, 17.792], [9.118, 2.403, 19.405], [8.821, 4.082, 23.468], [3.616, 9.322, 21.506], [1.083, 2.325, 21.701], [2.411, 0.508, 19.866], [3.662, 1.474, 15.508], [4.964, 0.559, 19.754], [2.913, 6.129, 17.606], [1.079, 0.539, 18.328], [10.165, 0.594, 19.727], [10.116, 9.324, 23.097], [3.928, 5.782, 19.423], [0.765, 7.572, 23.518], [0.759, 0.576, 23.52], [4.865, 2.325, 23.097], [4.622, 7.744, 15.701], [0.764, 4.072, 23.518], [7.696, 0.63, 19.944], [3.572, 7.575, 23.46], [3.86, 9.354, 19.43], [10.114, 2.325, 23.095], [6.516, 7.802, 18.08], [10.389, 2.189, 17.708], [6.479, 0.639, 18.385], [6.339, 9.323, 21.698], [8.862, 5.827, 21.51], [9.429, 2.832, 14.721], [7.519, 9.528, 14.775], [3.416, 4.927, 14.564], [1.571, 3.252, 15.701], [1.334, 5.939, 13.842], [2.694, 9.316, 14.406], [6.464, 3.878, 17.862], [9.331, 10.002, 11.43], [4.319, 3.179, 14.354], [9.336, 8.67, 14.625], [9.523, 6.927, 15.917], [10.276, 7.474, 19.577], [10.496, 6.071, 17.55], [2.695, 9.36, 17.706], [0.647, 9.684, 14.78], [3.615, 1.944, 12.805], [2.734, 7.017, 12.829], [7.703, 4.118, 19.762], [10.092, 3.703, 16.346], [7.49, 3.8, 12.328], [0.868, 7.936, 15.952], [8.492, 4.649, 17.313]]}, "run_times": ["melt and quench of 2 cells with the learned potential PET-MAD, 64 runs (166 atoms): 2,075 to 6,027 s each on 4 vCPUs (AMD EPYC, Intel Xeon).", "r²SCAN relaxation, 120 runs (166 atoms): 161 to 1,134 s each on 16 vCPUs (AMD EPYC, Intel Xeon).", "HSE06 single point, 3 runs (166 atoms): 475 to 554 s each on 16 vCPUs (AMD EPYC)."]}